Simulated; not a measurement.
{"formula": "C10H13ClN4O", "space_group": "Cc", "property": "refractive index and optical absorption", "method": {"name": "r²SCAN+rVV10 by independent particles, moved to HSE06's gap, without excitons, local fields, phonons or spin–orbit coupling", "program": "dft", "known_error": "In our tests on three crystals of molecules or rare-gas atoms the refractive index was 6 to 9% too high, partly because their relaxed cells are denser than the measured ones."}, "notes": ["Local fields, which are strong in a molecule or a molecular ion, would lower the index most along its bonds, and can halve the birefringence, though they hardly changed a carbonate's.", "The onsets rest on HSE06's gap, which is too narrow in such crystals, and leave out excitons, which lower a real edge and so take back much of that error, or reverse it. In our two tests, that gap lay 0.3 and 0.4 eV above the measured edge of absorption.", "Coordinates of k are in the reciprocal axes of the conventional cell.", "The remaining notes are on the crystal's structure and ground state.", "In a crystal of molecules, the gap in r²SCAN+rVV10 was typically 35 to 45% narrower than by G₀W₀ in our tests."], "structure": {"cell": {"a": 14.187, "b": 11.017, "c": 7.368, "beta": 115.93}, "sites": [["C", "4a", 0, 0.0616, 0], ["C", "4a", 0.0266, 0.3266, 0.4078], ["C", "4a", 0.034, 0.3003, 0.6165], ["C", "4a", 0.2538, 0.2104, 0.3109], ["C", "4a", 0.3268, 0.3044, 0.4165], ["C", "4a", 0.3272, 0.4128, 0.3153], ["C", "4a", 0.3339, 0.1649, 0.7615], ["C", "4a", 0.3402, 0.1877, 0.9705], ["C", "4a", 0.4218, 0.2883, 0.6009], ["C", "4a", 0.4421, 0.1399, 0.1362], ["H", "4a", 0.0313, 0.4251, 0.3913], ["H", "4a", 0.0328, 0.2021, 0.6385], ["H", "4a", 0.0809, 0.0587, 0.4148], ["H", "4a", 0.0894, 0.2843, 0.3835], ["H", "4a", 0.1091, 0.3347, 0.7296], ["H", "4a", 0.157, 0.0291, 0.1349], ["H", "4a", 0.1871, 0.24, 0.1705], ["H", "4a", 0.2649, 0.2097, 0.6488], ["H", "4a", 0.2723, 0.1431, 0.9747], ["H", "4a", 0.327, 0.0676, 0.729], ["H", "4a", 0.3336, 0.2855, 0.99], ["H", "4a", 0.4452, 0.0413, 0.1179], ["H", "4a", 0.4456, 0.1561, 0.2855], ["O", "4a", 0.2627, 0.1016, 0.3572], ["N", "4a", 0.0086, 0.1496, 0.1308], ["N", "4a", 0.0871, 0.0061, 0.0174], ["N", "4a", 0.4079, 0.481, 0.3516], ["N", "4a", 0.4264, 0.2121, 0.7461], ["Cl", "4a", 0.2104, 0.4631, 0.1181]], "relaxed_in": "r²SCAN+rVV10", "starting_structure": "a measured one from the Crystallography Open Database"}, "values": {"refractive_index_at_long_wavelengths": 1.79, "electronic_permittivity": 3.21, "refractive_index_at_589_nm": 1.85, "refractive_index_at_589_nm_by_polarisation": {"at 9° from c": 1.74, "along b": 1.9, "nearly perpendicular to the bc plane": 1.9}, "birefringence_at_long_wavelengths": 0.145, "birefringence_at_589_nm": 0.164, "abbe_number": 18, "onset_of_direct_absorption_at_1_per_μm_eV": 4.06, "onset_above_band_gap_eV": 0.04, "onset_of_direct_absorption_at_10_per_μm_eV": 4.07, "direct_absorption_at_589_nm_per_μm": 0, "efficiency_of_an_ideal_solar_cell_0.5_μm_thick_by_direct_absorption_percent": 0.0}, "ground_state": {"method": "r²SCAN+rVV10", "program": "dft", "energy_above_hull_meV_per_atom": 216, "magnetic_order": "none"}, "notes_on_the_results": {"notes": ["Every transition is moved up by 0.83 eV, which makes the least direct gap 4.06 eV, as in HSE06. The band gap in HSE06 is 4.02 eV, and without phonons nothing is absorbed between the two.", "The transition across r²SCAN+rVV10's least direct gap, at the zone-boundary point k = (0.5, 0.5, 0), is weak: its Kane energy 2|p|²/m is 0.34 eV, as a mean over polarisations. The first transition at that point whose mean Kane energy is 1 eV or more lies 0.32 eV higher. But absorption is strong just above that gap, so the transition across the least direct gap doesn't describe the edge.", "The polarisations' onsets lie close together: their spread, from where one reaches 1 per μm to where all do, is 0.07 eV.", "Up to 11 eV, the mean ε₂, smoothed by 0.1 eV, has 5 peaks, of which the lowest in energy and the most prominent are 5.1 at 4.5 eV, 3.4 at 5.1 eV, 2.2 at 6.0 eV and 2.2 at 6.9 eV."]}, "run_times": {"this_property": ["HSE06 single point with band energies (58 atoms, 12 k-points, bands at 4 k-points): 39 s on 16 vCPUs (AMD EPYC).", "r²SCAN+rVV10 single point with independent-particle optics (58 atoms, 36 k-points, 218 bands, k·p interpolation between the k-points): 42 s on 16 vCPUs (AMD EPYC).", "r²SCAN+rVV10 single point with independent-particle optics (58 atoms, 36 k-points, 1 k-point for the optics, 79 empty bands): 40 s on 16 vCPUs (AMD EPYC).", "Together these used 32 vCPU-minutes."]}}